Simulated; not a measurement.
{"step": "SiH3OCH(CH2N(CH3)2)(CH3)* → dmap* + SiH3*", "abbreviations": {"dmap": "1-dimethylamino-2-propoxide, C5H12NO"}, "face": "NiSi(111)", "about": "Part of a network of reactions for the thermal atomic layer deposition of NiSi on itself. The slab was cut from the crystal at rev-vdW-DF2's lattice (a = 5.156, b = 3.364, c = 5.600 Å), and is 8.2 Å thick, with its lowest 57% of atoms held and Ni and Si outermost. In rev-vdW-DF2 it had the lowest surface energy, by only 1 to 3%, of 39 endings of 9 low-index faces that aren't polar, each in its smallest cell, at chemical potentials midway between those of the film's equilibria with its two neighbouring solids. In rev-vdW-DF2's tests of this slab with Cl, CO and an adatom, a finer k-mesh than the energies' moved an energy of adsorption by up to 0.01 eV (0.8%), a wider cell (where the site was the same) by 0.009 eV (0.7%), and more held layers by 0.03 eV (2.3%), where the percentages are of those energies' mean size.", "method": "Plane-wave PAW DFT in our DFT code. rev-vdW-DF2 made the structures and vibrations, from starts that learned potentials proposed, and r²SCAN+rVV10, optB88-vdW and RPBE are single points on those structures. optB88-vdW is close kin to rev-vdW-DF2, so their agreement shows little, and RPBE has no dispersion, so it binds large fragments too weakly. A star marks what is adsorbed. Each fragment is alone in its cell on a clean face, where a film that grows is crowded and rough. Energies are electronic, with no zero-point energy unless they say so. The slab is Ni42Si48, with its lowest 51 atoms held, in a cell of 1.16 nm² by 27.5 Å, with a dipole correction. Its k-mesh is 2×2 shifted for structures and 3×3 shifted for energies, which are extrapolated from a Gaussian smearing of 0.2 eV. Each energy had a search for lower electronic states. rev-vdW-DF2's also tested for a magnet, and the other methods have spin only where it found one. Wavenumbers are with the slab held still, so by the reduced mass the stretch of a bond to one of its atoms is too low, by up to about half where that atom is much the lighter. Reactants and products are each at their lowest found, and apart, from runs that aren't among those timed here. For a metal complex that any cycle doses, a whole silane, H2, O2, O3 and N2O, that is only among the forms in which it lands from the gas. Free molecules and solids were relaxed in rev-vdW-DF2 too, in cells and meshes of their own, and each method has one cutoff for them and the slab. Atoms count as bonded within 1.22 times the sum of their covalent radii plus 0.1 Å, and hollows of different stacking aren't told apart.", "search": "The learned potential PET-MAD began 36 scans and 80 guesses with the bonds half made, and refined the lowest. Another learned potential climbed from 32 copies of the lowest tops. DFT tried 2 of the lowest paths, and a lower one may exist. Moves between sites and conformers are taken to be faster than the step. One calculator jumped between all these structures, which is the likely cause of any warning on its trajectory's energy.", "known_errors": ["Against 15 barriers of small molecules on Ru, Rh, Ir and NiAl, derived from measurements (three are those of functionals that match molecular beams, one of them RPBE), the mean absolute error was 0.41 eV (46% of the mean size) in rev-vdW-DF2, 0.50 (55%) in r²SCAN+rVV10, 0.35 (39%) in optB88-vdW and 0.16 (18%) in RPBE. On average rev-vdW-DF2 put the 7 from the gas 0.56 eV (77%) too low, the 5 splittings on the surface 0.29 eV (31%) too low and the 3 recombinations 0.28 eV (22%) too high. In rev-vdW-DF2, 29 differences between them of over 0.2 eV (0.87 on average) were 58% off, and 86% had the right sign. So rev-vdW-DF2 missed our pass mark (0.2 eV and 25%, with differences under 50% off and 85% right in sign). RPBE met it. Trends between faces are barely tested. No measured case had a halogen, a precursor or a large ligand, or was on Mo or a silicide.", "A random 162 steps were searched again on PET-MAD alone, about three times as hard and from another seed. In rev-vdW-DF2 its top was over 0.1 eV lower (about 14% of a typical barrier) in 24, and that much higher in 11. Only 10 of the lower ones were converged saddles that lead to the products, and those were at most 0.5 eV lower.", "As a test of the program alone, VASP made r²SCAN+rVV10 single points on the same structures for 1099 steps of smaller fragments without spin. Its barriers differed from our DFT code's by a mean 0.004 eV (0.6% of their mean size), and by at most 0.03."], "outcome": "On the lowest proposed path DFT couldn't converge this step's saddle, so the barrier is only an estimate, which may be too high or too low. The top is no stationary point: DFT relaxed it with its reacting coordinates held where PET-MAD's path was highest, and with springs on any other bond within the adsorbate that was about to part. Its distances from the slab were held too, as a first relaxation slid away from that point or was otherwise unsound. ", "reaction_energy_eV": {"rev-vdW-DF2": -1.17, "r²SCAN+rVV10": -1.34, "optB88-vdW": -1.17, "RPBE": -1.23, "range": "0.17 eV, 14% of their mean size (0.17 eV without RPBE)", "signs": "agree"}, "in_rev-vdW-DF2": {"apart": {"SiH3OCH(CH2N(CH3)2)(CH3)*": "N to 1 Si", "dmap*": "O to 1 Si; N to 1 Si", "SiH3*": "Si to 1 Si"}, "at_the_top": {"bonds_to_the_slab_Å": {"N10–Si(s)": [2.08], "O19–Si(s)": [1.96]}, "own_bonds_Å": {"C1–C5": 1.51, "C5–C7": 1.53, "C7–N10": 1.5, "N10–C11": 1.49, "N10–C15": 1.49, "C5–O19": 1.49, "O19–Si20": 1.74, "Si20–H21": 1.5, "Si20–H22": 1.48, "Si20–H23": 1.51}, "bader_charge_e": -0.25, "bader_charges_e": {"C1": 0.03, "C5": 0.36, "C7": 0.27, "N10": -1.1, "C11": 0.26, "C15": 0.26, "O19": -1.42, "Si20": 2.67}, "work_function_eV": {"clean": 4.92, "with_it": 3.15}, "largest_move_of_a_slab_atom_Å": 0.56}}, "notes": ["SiH3OCH(CH2N(CH3)2)(CH3)* is taken as it lands from the gas, with no full bond from its Si to the slab. A form with one may be much lower, and may be the one in which it lands on another face.", "In RPBE the reactant lies above the free molecule at this structure, so that method's rates here mean little."], "doubts": ["Some of these results are doubtful; see the notes after them."], "notes_on_the_results": {"doubts": ["On PET-MAD the molecule broke as it landed in 48 of 112 tries, so it probably also has a faster way to split than this one."]}, "run_times": ["a search for a fragment's poses with the learned potential PET-MAD (113 atoms): 1,666 s on 16 vCPUs (Intel Xeon).", "a search for a step's saddles with the learned potential PET-MAD (113 atoms): 4,842 s on 16 vCPUs (AMD EPYC).", "rev-vdW-DF2 search for a saddle and its ends in our DFT code, with the learned potential PET-MAD choosing the steps, 2 runs (113 atoms): 544 to 3,905 s each on 16 vCPUs (AMD EPYC).", "rev-vdW-DF2 relaxation of a slab in our DFT code (90 atoms): 40 s on 16 vCPUs (AMD EPYC).", "rev-vdW-DF2 single point on a slab in our DFT code, with a search for lower electronic states, 3 runs (90 to 113 atoms): 25 to 522 s each on 16 vCPUs (AMD EPYC, Intel Xeon).", "r²SCAN+rVV10 single point on a slab in our DFT code, with a search for lower electronic states, 2 runs (90 to 113 atoms): 171 to 603 s each on 16 vCPUs (AMD EPYC, Intel Xeon).", "optB88-vdW single point on a slab in our DFT code, with a search for lower electronic states, 2 runs (90 to 113 atoms): 38 to 80 s each on 16 vCPUs (AMD EPYC).", "RPBE single point on a slab in our DFT code, with a search for lower electronic states, 2 runs (90 to 113 atoms): 40 to 46 s each on 16 vCPUs (AMD EPYC).", "searches for saddles and their ends with a learned potential, and not DFT (113 atoms): 23 s on one shared H100.", "rev-vdW-DF2 relaxation of a held top in our DFT code, with the learned potential PET-MAD choosing the steps (113 atoms): 125 s on 16 vCPUs (AMD EPYC).", "rev-vdW-DF2 force constants of an adsorbate by finite differences in our DFT code, 4 runs (113 atoms): 798 to 2,023 s each on 16 vCPUs (AMD EPYC, Intel Xeon)."]}